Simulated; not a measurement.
{"formula": "CaMg2", "space_group": "P6_3/mmc", "property": "relaxed structure and ground state", "method": {"name": "RPBE", "program": "dft", "in_general": "The crystal is relaxed with density functional theory in a plane-wave PAW code, using RPBE, a GGA functional, with spin. DFT starts from a learned potential's guess (PET-MAD or PET-OMat) where that lies near the starting structure, and from the starting structure too where the guess goes far. A few collinear magnetic orders are tried wherever a moment survives, and the relaxation keeps the starting symmetry unless such an order lowers it. All this is at 0 K, for perfectly ordered crystals, without zero-point energy, spin–orbit coupling, a Hubbard U or long-range dispersion forces."}, "values": {"volume_Å3_per_atom": 29.42, "density_g_per_cm3": 1.67, "formation_energy_eV_per_atom": -0.119, "band_gap_eV": 0.0, "magnetic_order": "none"}, "structure": {"cell": {"a": 6.317, "c": 10.217}, "sites": [["Ca", "4f", "1/3", "2/3", 0.0618], ["Mg", "2a", 0, 0, 0], ["Mg", "6h", 0.8313, 0.6626, 0.25]], "relaxed_in": "RPBE", "starting_structure": "a measured one from the Crystallography Open Database", "before_relaxation": {"space_group": "P6_3/mmc", "cell": {"a": 6.261, "c": 10.157}, "sites": [["Ca", "4f", "1/3", "2/3", 0.0619], ["Mg", "2a", 0, 0, 0], ["Mg", "6h", 0.8313, 0.6626, 0.25]]}}, "measured": ["Measured at an unlisted temperature: a = 6.261 Å and c = 10.157 Å (Amerioun et al., Inorganic Chemistry, 2003; COD 4313238). The relaxed volume is 2.4% larger. In the measured cell, the relaxed fractional coordinates put every atom within 0.01 Å of its measured place."], "notes_on_the_results": {"notes": ["Relaxed CaMg₂: space group P6_3/mmc, 12 atoms in the primitive cell, 29.42 Å³ per atom, 1.67 g/cm³", "Neighbours: Ca has 12 Mg (3 at 3.66 and 9 at 3.70 Å) and 4 Ca (1 at 3.84 and 3 at 3.86 Å). Mg1 has 6 Mg at 3.15 Å and 6 Ca at 3.70 Å [icosahedron]. Mg2 has 6 Mg (2 at 3.12, 2 at 3.15 and 2 at 3.20 Å) and 6 Ca (2 at 3.66 and 4 at 3.70 Å) [icosahedron].", "Formation energy: −0.119 eV per atom, from fcc Ca (space group Fm-3m) and hcp Mg (space group P6_3/mmc).", "Magnetism: no moments. No lower state came from starting with parallel or opposed spins.", "Band gap (RPBE): none, so it is a metal. The density of states at the Fermi level, averaged over about 0.1 eV, is 0.63 per eV per atom."]}, "run_times": {"this_calculation": ["RPBE single point, 8 runs (12 atoms): from 6 s (144 k-points, light settings) to 17 s (144 k-points, spin-polarised, light settings) on 4 vCPUs (AMD EPYC), summing to 93 s.", "RPBE single point, 2 runs (24 atoms, 72 k-points, spin-polarised, light settings): 9 to 12 s each on 16 vCPUs (AMD EPYC).", "RPBE relaxation (12 atoms, 144 k-points, 5 steps): 12 s on 4 vCPUs (AMD EPYC).", "RPBE relaxation (12 atoms, 320 k-points, 4 steps): 8 s on 16 vCPUs (AMD EPYC).", "RPBE single point with band energies (12 atoms, 196 k-points, bands at 88 k-points): 6 s on 16 vCPUs (AMD EPYC).", "Together these used 16 vCPU-minutes."]}}